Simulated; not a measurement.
{"series": "NiAl(110) | one sheet of graphene | another conductor", "what_changes": "that conductor, and with it the match of the lattices", "about": "These values are gathered from the members' own records, and the series may have further members that aren't given here. A pair of members is compared in the methods that have both. The methods disagree on it if two put it in opposite orders, each by more than any stated margin, and it's otherwise too close to tell if one is within that margin. Signs are counted likewise. A percentage is null where the mean size is within the margin. Agreement between methods doesn't show that they're right.", "quantities": [{"quantity": "the specific resistance at 300 K, in fΩ m²", "methods_and_checks": ["Landauer transmission at zero bias between perfect leads, by plane-wave DFT, with every method on one structure. The value is 1/G − (1/G₁ + 1/G₂)/2, where G₁ and G₂ are the ballistic conductances of the two leads alone. This method missed its lab check. On sharp joins of 27 pairs of elemental metals, the main method differed from the resistances measured in cold, mostly sputtered multilayers by a factor of 1.8 on average, with 16 too high, and several off by over threefold. A magnet counted by a quarter of the sum of its two spins' resistances. Without the 4 pairs that mix most in those samples the mean factor was 1.6. Where two pairs' measurements differ by over 75%, it ordered them rightly 83% of the time. Through a layer of h-BN it was many orders of magnitude under the one measurement, whose transferred sheet may not have been in clean contact. We found no usable measurement for a conducting liner, a residue or a compound's join."], "members": [{"member": "Mo(110)", "note": "19:26:12 cells of Mo:C:NiAl, with their closest rows (zigzag in the sheet) 5° and 8° apart and strains of up to 2.5%.", "r²SCAN": 11.9, "PBEsol": 10.2, "LAK": 13.4}, {"member": "NiAl(110)", "note": "8:18:8 cells of NiAl:C:NiAl, with their closest rows (zigzag in the sheet) 0° apart and strains of up to 1.4%.", "r²SCAN": 33.7, "PBEsol": 32.2, "LAK": 35.2}, {"member": "Ru(0001)", "note": "15:18:8 cells of Ru:C:NiAl, with their closest rows (zigzag in the sheet) 18° and 19° apart and strains of up to 2.6%.", "r²SCAN": 6.44, "PBEsol": 5.48, "LAK": 7.37}], "agreement": {"margin": 0.02, "all methods": {"on_each_member's_sign": {"agree": 3, "disagree": 0}, "on_each_pair's_order": {"agree": 3, "disagree": 0}}, "PBEsol against r²SCAN": {"on_each_member's_sign": {"agree": 3, "disagree": 0}, "on_each_pair's_order": {"agree": 3, "disagree": 0}, "mean_difference": -1.39, "mean_absolute_difference_as_percent_of_the_mean_size": 8.0, "mean_absolute_difference_in_changes_between_members_as_percent_of_their_mean_size": 2.7}, "LAK against r²SCAN": {"on_each_member's_sign": {"agree": 3, "disagree": 0}, "on_each_pair's_order": {"agree": 3, "disagree": 0}, "mean_difference": 1.31, "mean_absolute_difference_as_percent_of_the_mean_size": 7.6, "mean_absolute_difference_in_changes_between_members_as_percent_of_their_mean_size": 2.1}}}, {"quantity": "the work of adhesion (the least, where several interfaces were parted), in J/m²", "methods_and_checks": ["Plane-wave DFT, at 0 K, with the other methods as single points. Works of adhesion missed our lab check, on 12 similar pairs, nearly all with Cu. Clean cells at 0 K differed from the measurements, most of which were made hot, by 99% of their size on average (10 too high)."], "members": [{"member": "Mo(110)", "note": "19:26:12 cells of Mo:C:NiAl, with their closest rows (zigzag in the sheet) 5° and 8° apart and strains of up to 2.5%.", "r²SCAN+rVV10": 0.53, "rev-vdW-DF2": 0.46, "vdW-DF-cx": 0.51}, {"member": "NiAl(110)", "note": "8:18:8 cells of NiAl:C:NiAl, with their closest rows (zigzag in the sheet) 0° apart and strains of up to 1.4%.", "r²SCAN+rVV10": 0.39, "rev-vdW-DF2": 0.35, "vdW-DF-cx": 0.39}, {"member": "Ru(0001)", "note": "15:18:8 cells of Ru:C:NiAl, with their closest rows (zigzag in the sheet) 18° and 19° apart and strains of up to 2.6%.", "r²SCAN+rVV10": 0.54, "rev-vdW-DF2": 0.47, "vdW-DF-cx": 0.53}], "agreement": {"margin": 0.05, "all methods": {"on_each_member's_sign": {"agree": 3, "disagree": 0}, "on_each_pair's_order": {"agree": 2, "disagree": 0, "too_close_to_tell": 1}}, "rev-vdW-DF2 against r²SCAN+rVV10": {"on_each_member's_sign": {"agree": 3, "disagree": 0}, "on_each_pair's_order": {"agree": 2, "disagree": 0, "too_close_to_tell": 1}, "mean_difference": -0.06, "mean_absolute_difference_as_percent_of_the_mean_size": 12.3, "mean_absolute_difference_in_changes_between_members_as_percent_of_their_mean_size": 20.0}, "vdW-DF-cx against r²SCAN+rVV10": {"on_each_member's_sign": {"agree": 3, "disagree": 0}, "on_each_pair's_order": {"agree": 2, "disagree": 0, "too_close_to_tell": 1}, "mean_difference": -0.01, "mean_absolute_difference_as_percent_of_the_mean_size": 2.1, "mean_absolute_difference_in_changes_between_members_as_percent_of_their_mean_size": 13.3}}}]}